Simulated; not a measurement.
{"formula": "HfTiIr", "space_group": "Imma", "property": "optical response and colour of a metal", "method": {"name": "r²SCAN", "program": "dft", "known_error": "In our tests on 21 metals, its reflectance near 633 nm missed the measured one by 4 percentage points in the median, but by 19 to 28 in copper, TiN and AuAl₂, and in an earlier test by 38 in VN."}, "notes": ["The spectrum is that of independent particles, without local fields or spin–orbit coupling. The free electrons' damping isn't calculated, but taken as 0.1 eV. The transitions between bands are smeared by 0.1 eV, and their lifetimes, which would smooth peaks and dips, are left out.", "A reflectance is a flat surface's at normal incidence, and the colour is that of its mirror reflection in daylight. They and ε are means over polarisations. The film is free-standing and has that mean ε, and the sunlight is AM1.5G. The sphere is far smaller than the wavelength, and a value for a range is a mean over photon energy.", "The lowest plasmon is taken as the first energy at which ε₁ rises through zero with an ε₂ under 2, or under 5 if that zero is sharp. The strongest peak of energy loss can lie far higher. Over 8 eV ε₁ often grazes zero, so the plasmon can be many eV wide, and another zero could have counted. Its energy hasn't been tested against measurement."], "values": {"unscreened_plasma_energy_of_free_electrons_eV": 3.59, "least_unscreened_plasma_energy_over_polarisations_eV": 3.2, "polarisation_of_plasmon_and_onset": "along b", "lowest_plasmon_eV": 15.77, "interband_onset_eV": null, "reflectance_percent": {"450 nm": 50, "550 nm": 52, "633 nm": 57, "650 nm": 58}, "permittivity_at_633_nm": {"ε1": 0.29, "ε2": 26}, "interband_ε2": {"0.5 eV": 26, "0.75 eV": 35, "1 eV": 47, "1.25 eV": 39, "1.5 eV": 29, "2 eV": 25, "3 eV": 19, "5 eV": 12}, "colour_CIELAB": {"L*": 78, "a*": 4, "b*": 3, "C*": 5}, "sunlight_absorbed_by_an_opaque_piece_percent": 43, "daylight_through_a_10_nm_film_percent": 22, "width_of_hyperbolic_range_eV": 0.0, "absorption_of_a_small_sphere_in_water_um2_per_um3": {"400 to 700 nm": 12, "700 to 1350 nm": 4.0}, "mean_interband_ε2_from_800_to_2500_nm": 36}, "structure": {"cell": {"a": 5.309, "b": 5.464, "c": 7.102}, "sites": [["Hf", "4e", 0, 0.25, 0.6314], ["Ti", "4c", 0.25, 0.25, 0.25], ["Ir", "4a", 0, 0, 0]], "relaxed_in": "r²SCAN", "starting_structure": "a calculated one from the Alexandria database"}, "ground_state": {"method": "r²SCAN", "program": "dft", "energy_above_hull_meV_per_atom": 0, "magnetic_order": "none"}, "notes_on_the_results": {"notes": ["The free electrons' plasma energy is 3.59 eV (3.5 along a, 4.0 along b and 3.2 along c). The plasmon is given for light polarised along b, where the crystal conducts best. That polarisation's ε₁ first rises through zero at 0.64 eV, but with an ε₂ of 39 that is too damped to count as a plasmon. The lowest zero that is sharp, or has little loss, is the plasmon at 15.77 eV.", "Up to 8 eV, the mean ε₂ of the transitions between bands has a local peak of 47 at 1.0 eV. For light polarised along b, the ε₂ of the transitions between bands is already over 1 at 0.3 eV, the lowest energy that is looked at, so no onset is given. A clear window, in which it stays under 1 just above the plasmon, is looked for only where the plasmon lies under 5 eV.", "At 633 nm, by axis, ε is −0.38 + 25i along a, 1.4 + 25i along b and −0.11 + 27i along c. Depending on the polarisation, it reflects 58% along a, 56% along b and 59% along c, a contrast of 2 points by the unrounded values.", "The absorption of a small sphere of it in water has no strong, clear peak between 0.5 and 5 eV, but rises to 44 μm² per μm³ by 5 eV. The sphere's plasmon needs ε₁ near −3.5 and a small ε₂.", "From 3.44 eV to 4.07 eV, ε₁ is negative for one polarisation and positive for another, and that is the widest of several such stretches. But to count as hyperbolic it has to be larger in size than ε₂ in both, and no such range is 0.05 eV wide. Within that stretch it comes nearest at 3.97 eV, where ε is 0.17 + 10i along a, 0.62 + 14i along b and −0.57 + 13i along c."]}, "run_times": {"this_property": ["r²SCAN single point with independent-particle optics (6 atoms, 576 k-points, 62 empty bands, k·p interpolation between the k-points): 13 min on 4 vCPUs (AMD EPYC)."]}}